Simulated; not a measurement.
{"formula": "Hf2RhIr", "space_group": "Cmcm", "property": "optical response and colour of a metal", "method": {"name": "r²SCAN", "program": "dft", "known_error": "In our tests on 21 metals, its reflectance near 633 nm missed the measured one by 4 percentage points in the median, but by 19 to 28 in copper, TiN and AuAl₂, and in an earlier test by 38 in VN."}, "notes": ["The spectrum is that of independent particles, without local fields or spin–orbit coupling. The free electrons' damping isn't calculated, but taken as 0.1 eV. The transitions between bands are smeared by 0.1 eV, and their lifetimes, which would smooth peaks and dips, are left out.", "A reflectance is a flat surface's at normal incidence, and the colour is that of its mirror reflection in daylight. They and ε are means over polarisations. The film is free-standing and has that mean ε, and the sunlight is AM1.5G. The sphere is far smaller than the wavelength, and a value for a range is a mean over photon energy. The dip is the lowest clear local minimum from 390 to 750 nm, and its place is only rough.", "The lowest plasmon is taken as the first energy at which ε₁ rises through zero with an ε₂ under 2, or under 5 if that zero is sharp. The strongest peak of energy loss can lie far higher. Over 8 eV ε₁ often grazes zero, so the plasmon can be many eV wide, and another zero could have counted. Its energy hasn't been tested against measurement."], "values": {"unscreened_plasma_energy_of_free_electrons_eV": 3.9, "least_unscreened_plasma_energy_over_polarisations_eV": 2.1, "polarisation_of_plasmon_and_onset": "along a", "lowest_plasmon_eV": 13.8, "interband_onset_eV": null, "reflectance_percent": {"450 nm": 42, "550 nm": 48, "633 nm": 53, "650 nm": 54}, "permittivity_at_633_nm": {"ε1": 1.2, "ε2": 20}, "dip_in_reflectance": {"wavelength_nm": 420, "reflectance_percent": 42}, "interband_ε2": {"0.5 eV": 40, "0.75 eV": 36, "1 eV": 37, "1.25 eV": 30, "1.5 eV": 26, "2 eV": 19, "3 eV": 14, "5 eV": 14}, "colour_CIELAB": {"L*": 75, "a*": 2, "b*": 7, "C*": 7}, "sunlight_absorbed_by_an_opaque_piece_percent": 45, "daylight_through_a_10_nm_film_percent": 27, "width_of_hyperbolic_range_eV": 0.0, "absorption_of_a_small_sphere_in_water_um2_per_um3": {"400 to 700 nm": 14, "700 to 1350 nm": 4.4}, "mean_interband_ε2_from_800_to_2500_nm": 33}, "structure": {"cell": {"a": 3.345, "b": 19.7, "c": 4.317}, "sites": [["Hf", "4c", 0, 0.0611, 0.25], ["Hf", "4c", 0, 0.8044, 0.25], ["Rh", "4c", 0, 0.4443, 0.25], ["Ir", "4c", 0, 0.6676, 0.25]], "relaxed_in": "r²SCAN", "starting_structure": "a calculated one from the Open Quantum Materials Database"}, "ground_state": {"method": "r²SCAN", "program": "dft", "energy_above_hull_meV_per_atom": 0, "magnetic_order": "none"}, "notes_on_the_results": {"notes": ["The free electrons' plasma energy is 3.90 eV (5.3 along a, 2.1 along b and 3.6 along c). The plasmon is given for light polarised along a, where the crystal conducts best. That polarisation's ε₁ first rises through zero at 2.13 eV, but with an ε₂ of 12 that is too damped to count as a plasmon. The lowest zero that is sharp, or has little loss, is the plasmon at 13.80 eV.", "Up to 8 eV, the mean ε₂ of the transitions between bands has a local peak of 18 at 4.3 eV. For light polarised along a, the ε₂ of the transitions between bands is already over 1 at 0.3 eV, the lowest energy that is looked at, so no onset is given. A clear window, in which it stays under 1 just above the plasmon, is looked for only where the plasmon lies under 5 eV.", "At 633 nm, by axis, ε is −1.6 + 13i along a, 2.9 + 24i along b and 2.4 + 24i along c. Depending on the polarisation, it reflects 49% along a, 55% along b and 55% along c, a contrast of 6 points.", "The absorption of a small sphere of it in water has no strong, clear peak between 0.5 and 5 eV, but rises to 37 μm² per μm³ by 5 eV. The sphere's plasmon needs ε₁ near −3.5 and a small ε₂.", "From 0.3 eV, the lowest energy that is looked at, to 2.12 eV, ε₁ is negative for one polarisation and positive for another, and that is the widest of several such stretches. But to count as hyperbolic it has to be larger in size than ε₂ in both, and no such range is 0.05 eV wide. Within that stretch it comes nearest at 0.48 eV, where ε is −86 + 80i along a, 35 + 38i along b and −20 + 41i along c."]}, "run_times": {"this_property": ["r²SCAN single point with independent-particle optics (8 atoms, 450 k-points, 225-point k-mesh for the optics, 172 bands, k·p interpolation between the k-points): 2.5 min on 4 vCPUs (AMD EPYC)."]}}